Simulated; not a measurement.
{"formula": "LuScO3", "space_group": "Pnma", "property": "band gap under pressure", "method": {"name": "r²SCAN, from cells of slightly less and more volume with the shape and atoms relaxed, at 0 K", "program": "dft", "known_error": "In our tests of r²SCAN on nine mostly stiff crystals without moments, the gap's dE/d ln V was on average 1.0 eV from the measured one and its dE/dP 7 meV per GPa, though a soft crystal's error per GPa can be many times that."}, "notes": ["The remaining notes are on the crystal's structure and ground state.", "The gap in r²SCAN is typically 20 to 30% too narrow, by our tests."], "values": {"gap_slope_with_pressure_meV_per_GPa": 8.2, "gap_slope_with_log_volume_eV": -1.45, "least_direct_gap_slope_with_log_volume_eV": -1.63, "hydrostatic_bulk_modulus_GPa": 177}, "structure": {"cell": {"a": 5.647, "b": 7.896, "c": 5.338}, "sites": [["Lu", "4c", 0.0639, 0.25, 0.4772], ["Sc", "4a", 0, 0, 0], ["O", "4c", 0.4362, 0.25, 0.6392], ["O", "8d", 0.1922, 0.5729, 0.6887]], "relaxed_in": "r²SCAN", "starting_structure": "a calculated one from the Materials Project"}, "ground_state": {"method": "r²SCAN", "program": "dft", "energy_above_hull_meV_per_atom": 43, "band_gap_eV": 5.18, "magnetic_order": "none"}, "notes_on_the_results": {"notes": ["With 2% less and more volume (steps of 0.02 in ln V), and the shape and atoms relaxed, the pressure changes by +3.70 and −3.38 GPa, which is a bulk modulus of 177 GPa. Each 1% of volume changes a by 0.18%, b by 0.53% and c by 0.29%.", "The r²SCAN gap changes by +26 meV when squeezed and by −32 meV when stretched, so dE/d ln V is −1.45 eV and dE/dP is 8.2 meV per GPa.", "The least direct gap changes by +31 meV when squeezed and by −35 meV when stretched, so its dE/d ln V is −1.63 eV and its dE/dP is 9.2 meV per GPa."]}, "run_times": {"this_property": ["r²SCAN relaxation in a fixed cell, 8 runs (20 atoms, 180 k-points): from 11 s (1 step) to 28 s (5 steps) on 16 vCPUs (AMD EPYC), summing to 2.3 min.", "r²SCAN single point with band energies, 3 runs (20 atoms, 36 k-points, bands at 61 k-points): 8 to 11 s each on 16 vCPUs (AMD EPYC), summing to 28 s.", "Together these used 45 vCPU-minutes."]}}